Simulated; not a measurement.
{"formula": "LiLaBi", "space_group": "P6_3/mmc", "property": "orbital make-up of the electronic states", "method": {"name": "r²SCAN+rVV10, with Löwdin's projections of the states", "program": "our DFT code", "known_error": "In our tests on 61 crystals, our DFT code and VASP agreed within 0.05 eV on a centre and 1 point on a share nine times in ten, but another choice of orbitals often changes a share by 10 to 60% of itself, and typically moves a centre by 0.1 eV, or by 0.3 for an early metal's d and 0.7 for a metal's p."}, "notes": ["Our DFT code projects the states on free atoms' orbitals, made orthogonal by Löwdin's method, and our own script averages over energy, so counts and shares are approximate.", "A shell's centre is the mean energy of the middle 80% of its filled states, over all its element's atoms, and its marks are the means around their 10% and 90% points. Its count includes its share of the bonds, so a formally empty shell has one too.", "Energies are from the Fermi level, and states are counted down to −12 eV, or −17 for La 5d, Bi 6s and Bi 6p. A shell may have gaps between its marks, so its centre is a mean and needn't be a level. Weight in a distant band can pull a mark far out, and the centre too.", "Densities of states are of both spins, and are converged to about 5%, except beside narrow peaks and in dips. Those at the Fermi level are averaged over about 0.1 eV, so beside a steep edge they take in its tail.", "The rest of the states lies in shells that aren't named, such as most elements' outer s, or in no orbital, as between the atoms. Most metals' empty p shells aren't projected on, so their neighbours' counts and shares take in part of that weight.", "The d shell of La is wide enough to take in part of the neighbours' states, so its weight in the filled states and at the Fermi level can be too high.", "The f shell of La is empty in the free atom, so its count is mixed in from other states, and its weight in the filled states and at the Fermi level depends much on the projection.", "These states are calculated without spin–orbit coupling, which would split Bi 6p."], "structure": {"cell": {"a": 4.816, "c": 8.036}, "sites": [["Li", "2c", "1/3", "2/3", 0.25], ["La", "2a", 0, 0, 0], ["Bi", "2d", "1/3", "2/3", 0.75]], "relaxed_in": "r²SCAN+rVV10", "starting_structure": "a calculated one from the Alexandria database"}, "values": {"filled_shells": {"La 5d": {"electrons_per_atom": 2.3, "centre_eV": -2.05, "lower_mark_eV": null, "upper_mark_eV": -0.2}, "La 4f": {"electrons_per_atom": 0.1, "centre_eV": -1.8, "lower_mark_eV": -4.1, "upper_mark_eV": -0.1}, "Bi 6s": {"electrons_per_atom": 1.6, "centre_eV": -11.27, "lower_mark_eV": -11.5, "upper_mark_eV": -11.1}, "Bi 6p": {"electrons_per_atom": 3.9, "centre_eV": -2.82, "lower_mark_eV": -3.9, "upper_mark_eV": -2.1}}, "states_at_the_fermi_level_per_eV_per_atom": 0.65, "mean_states_per_eV_per_atom_in_ranges_from_the_fermi_level": {"−1.5 to 0 eV": 0.23, "−0.3 to 0 eV": 0.54, "0 to 0.3 eV": 0.59, "0 to 1.5 eV": 1.46}, "shares_at_the_fermi_level_percent": {"La 5d": 77, "La 4f": 7, "Bi 6p": 4, "the rest": 13}, "states_at_the_fermi_level_per_eV_per_atom_of_its_element": {"La 5d": 1.5, "La 4f": 0.14, "Bi 6s": 0.002, "Bi 6p": 0.069}}, "ground_state": {"method": "r²SCAN+rVV10", "program": "our DFT code", "energy_above_hull_meV_per_atom": 0, "magnetic_order": "none"}, "notes_on_the_results": {"notes": ["Part of La 5d lies far down, among the s bands, which pull its lower mark down to −6.2 eV, so that isn't given as a value.", "Within 1.5 eV of the Fermi level the density of states, per eV and atom and averaged over about 0.1 eV, is highest (7.22) at the upper end of that range. Within 1.5 eV of the Fermi level it is lowest (0.011) at −1.10 eV."]}, "run_times": {"this_property": ["Our DFT code, r²SCAN+rVV10 single point with density of states (6 atoms, 405 k-points, 2,048-point k-mesh for the density of states): 16 s on 16 vCPUs (Intel Xeon)."]}}